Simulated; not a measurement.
{"formula": "CaLaS2", "space_group": "P4/mmm", "property": "electric field gradients and quadrupole couplings", "method": {"name": "r²SCAN", "program": "dft", "known_error": "In our tests on 74 crystals, 83 quadrupole couplings of various elements lay typically 10% from the measured ones, and within 25% four times in five, though small ones can be far off."}, "notes": ["The gradients are for atoms at rest. Vzz is the tensor's principal value of largest size. A coupling is the size of eQVzz/h, for the isotope's tabulated quadrupole moment Q (Stone, IAEA, INDC(NDS)-0833, 2021). A site's number counts its element's sites in the structure's order."], "caution": "Some of these results are doubtful; see the notes after them.", "structure": {"cell": {"a": 4.103, "c": 5.821}, "sites": [["Ca", "1a", 0, 0, 0], ["La", "1d", 0.5, 0.5, 0.5], ["S", "1b", 0, 0, 0.5], ["S", "1c", 0.5, 0.5, 0]], "relaxed_in": "r²SCAN", "starting_structure": "a calculated one from the Open Quantum Materials Database"}, "values": {"sites": {"Ca": {"Vzz_1e21_V_per_m2": 0.18, "asymmetry": 0.0, "isotope": "43Ca", "quadrupole_coupling_size_MHz": 0.177, "highest_NQR_line_MHz": 0.038}, "La": {"Vzz_1e21_V_per_m2": 1.3, "asymmetry": 0.0, "Vzz_axis": "along c (towards a neighbouring S)", "isotope": "139La", "quadrupole_coupling_size_MHz": 6.46, "highest_NQR_line_MHz": 1.38}, "S1": {"Vzz_1e21_V_per_m2": 2.28, "asymmetry": 0.0, "isotope": "33S", "quadrupole_coupling_size_MHz": 3.83, "highest_NQR_line_MHz": 1.92}, "S2": {"Vzz_1e21_V_per_m2": -1.93, "asymmetry": 0.0, "isotope": "33S", "quadrupole_coupling_size_MHz": 3.24, "highest_NQR_line_MHz": 1.62}}}, "ground_state": {"method": "r²SCAN", "program": "dft", "energy_above_hull_meV_per_atom": 52, "magnetic_order": "none"}, "notes_on_the_results": {"notes": ["At Ca, S1 and S2, a coarser mesh of k-points may change the gradient by up to a quarter, or by 0.04 × 10²¹ V/m² where it is small."]}, "run_times": {"this_property": ["r²SCAN single point with electric field gradients (4 atoms, 10,108 k-points): 13 s on 16 vCPUs (AMD EPYC).", "r²SCAN single point with electric field gradients (4 atoms, 3,920 k-points): 20 s on 4 vCPUs (AMD EPYC).", "Together these used 4.8 vCPU-minutes."]}}